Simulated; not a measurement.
{"formula": "Zr2NiAl3", "space_group": "R-3m", "property": "magnetic moments under pressure", "method": {"name": "r²SCAN, from cells of slightly less and more volume with the shape and atoms relaxed, at 0 K", "program": "dft", "known_error": "In our tests of r²SCAN on three strongly magnetic metals, the net moment's fall with pressure was within 12% of the measured one in two of them, but three times too small in YFe₂, and in 29 crystals whose d ln m/d ln V was 1 or more, another meta-GGA found no magnetic order in half, and typically differed by a factor of two in the rest."}, "caution": "The crystal's structure or ground state is in some doubt; see the notes after the results.", "values": {"log_moment_slope_with_log_volume": 1.22, "hydrostatic_bulk_modulus_GPa": 131}, "structure": {"cell": {"a": 5.257, "c": 12.473}, "sites": [["Zr", "6c", 0, 0, 0.3734], ["Ni", "3a", 0, 0, 0], ["Al", "9d", 0.5, 0, 0.5]], "relaxed_in": "r²SCAN", "starting_structure": "a calculated one from the Materials Project"}, "ground_state": {"method": "r²SCAN", "program": "dft", "energy_above_hull_meV_per_atom": 8, "magnetic_order": "antiferromagnetic"}, "notes_on_the_results": {"notes": ["With 2% less and more volume (steps of 0.02 in ln V), and the shape and atoms relaxed, in the same magnetic order, the pressure changes by +2.73 and −2.52 GPa, which is a bulk modulus of 131 GPa. Each 1% of volume changes a by 0.34% and c by 0.32%.", "The integral of the spin density's size, which is 0.34 μB per atom, changes by −2.45% when squeezed and by +2.45% when stretched, so d ln m/d ln V is 1.22.", "The remaining notes are on the crystal's structure and ground state.", "DFT often gives a metal weak moments that the real one lacks, so this one's may not be real."]}, "run_times": {"this_property": ["r²SCAN relaxation in a fixed cell, 5 runs (12 atoms, 500 k-points, spin-polarised): from 12 s to 33 s (both of those: 2 steps) on 16 vCPUs, summing to 89 s."]}}